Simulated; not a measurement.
{"formula": "Li2ZrF6", "space_group": "P-31m", "property": "Seebeck coefficient against doping and temperature", "of": {"carriers": "electrons"}, "method": {"name": "Boltzmann equation at a constant relaxation time, on r²SCAN's bands with spin–orbit coupling", "program": "The DFT code and BoltzTraP2 26.3.1", "known_error": "In our only tests with gaps over 1 eV in r²SCAN, on three oxides and TiCoSb, whose gaps reach 2.2 eV, it fell short of all 14 measured coefficients, typically by a third."}, "notes": ["BoltzTraP2 interpolated the bands from 76 k-points that symmetry leaves distinct, and misses further points near the edges by about 4 meV.", "Each mass is that of one parabolic band with as many electrons and the same conductivity or Seebeck coefficient.", "The values without an axis are for grains of all orientations side by side.", "While one sign of carrier conducts, the coefficient depends on how the relaxation time changes with energy, and not on its length. The second set of values has scattering in proportion to the density of states, which in doped crystals missed measurements by more, nearly always falling short, and sometimes had the wrong sign.", "Doping only moves the Fermi level in the static crystal's bands, which is crude at 10²¹ per cm³. Phonon drag and polarons are left out, and whether the crystal can be so doped or so heated isn't calculated.", "The remaining notes are on the crystal's structure and ground state.", "The gap of a halide in r²SCAN is typically 25 to 35% too narrow, by our tests."], "caution": "Some of these results are doubtful; see the notes after them.", "structure": {"cell": {"a": 4.951, "c": 4.642}, "sites": [["Li", "2c", "1/3", "2/3", 0], ["Zr", "1b", 0, 0, 0.5], ["F", "6k", 0.3304, 0, 0.2431]], "relaxed_in": "r²SCAN", "starting_structure": "a measured one from the Crystallography Open Database"}, "values": {"net_doping_per_cm3": [1e+18, 1e+19, 1e+20, 1e+21], "seebeck_coefficient_microvolt_per_K": {"300 K": [-823, -625, -427, -234], "600 K": [-894, -696, -498, -300], "900 K": [-920, -722, -524, -325]}, "seebeck_coefficient_with_scattering_by_density_of_states_microvolt_per_K": {"300 K": [-757, -559, -361, -171], "600 K": [-856, -658, -459, -264], "900 K": [-901, -702, -504, -306]}, "seebeck_coefficient_by_axis_microvolt_per_K": {"a": {"300 K": [-833, -635, -437, -245], "600 K": [-900, -701, -503, -305], "900 K": [-921, -723, -524, -325]}, "c": {"300 K": [-779, -580, -382, -183], "600 K": [-859, -660, -462, -265], "900 K": [-914, -716, -517, -321]}}, "conductivity_over_relaxation_time_1e18_per_ohm_m_s": {"300 K": [0.0024, 0.024, 0.24, 2.2], "600 K": [0.0013, 0.013, 0.13, 1.3], "900 K": [0.00095, 0.0095, 0.095, 0.93]}, "conductivity_over_relaxation_time_by_axis_1e18_per_ohm_m_s": {"a": {"300 K": [0.0029, 0.029, 0.29, 2.7], "600 K": [0.0018, 0.018, 0.17, 1.7], "900 K": [0.0013, 0.013, 0.13, 1.2]}, "c": {"300 K": [0.0013, 0.013, 0.13, 1.1], "600 K": [0.00053, 0.0053, 0.052, 0.49], "900 K": [0.00034, 0.0034, 0.034, 0.32]}}, "fermi_level_above_the_conduction_band_bottom_eV": {"300 K": [-0.19, -0.13, -0.07, -0.01], "600 K": [-0.45, -0.33, -0.21, -0.09], "900 K": [-0.72, -0.54, -0.36, -0.18]}, "conductivity_mass_in_electron_masses": {"300 K": [12, 12, 12, 13], "600 K": [21, 21, 21, 22], "900 K": [30, 30, 30, 30]}, "seebeck_mass_in_electron_masses": {"300 K": [13, 13, 13, 13], "600 K": [11, 11, 11, 11], "900 K": [9.1, 9.1, 9.1, 8.9]}, "highest_power_factor_over_relaxation_time_1e10_W_per_m_K2_s": {"300 K": 12, "600 K": 12, "900 K": 9.8}, "doping_at_that_power_factor_per_cm3": {"300 K": 1e+21, "600 K": 1e+21, "900 K": 1e+21}, "seebeck_coefficient_at_that_power_factor_microvolt_per_K": {"300 K": -234, "600 K": -300, "900 K": -325}, "gap_of_these_bands_eV": 7.48}, "ground_state": {"method": "r²SCAN", "program": "dft", "energy_above_hull_meV_per_atom": 0, "magnetic_order": "none"}, "notes_on_the_results": {"notes": ["The electrons are so heavy that they may hop rather than move in bands, which the calculation assumes.", "The bands have a gap of 7.48 eV, against a gap of 7.50 eV without spin–orbit coupling.", "Within 0.3 eV of their bottom, the conduction bands have minima at M (3 valleys), at a point near k = (0.67, −0.33, 0.07) (2 valleys, 0.08 eV higher) and at a point near k = (0.67, −0.33, 0.05) (2 valleys, 0.17 eV higher). Here k is in the reciprocal axes of the conventional cell. Valleys with a barrier of under 15 meV between them count as one.", "The highest power factor is sought among the dopings of 10¹⁷ to 10²¹ per cm³ that give the coefficient the carriers' own sign, and leave the Fermi level within 0.5 eV of the gap. At 300, 600 and 900 K it is still rising at one of those limits."]}, "run_times": {"this_property": ["r²SCAN+SOC single point with band energies, 2 runs (9 atoms, 5×5×5 k-mesh): 3 s (bands at 51 k-points) and 7 s (bands at 65 k-points) on 16 vCPUs.", "BoltzTraP2, band interpolation and Boltzmann transport (9 atoms, 14 bands, 76 irreducible k-points): 9 s on 4 vCPUs (AMD EPYC).", "BoltzTraP2, band interpolation and search for valleys (9 atoms, 14 bands, 76 irreducible k-points): 2 s on 4 vCPUs (AMD EPYC).", "Together these used 3.4 vCPU-minutes."]}}